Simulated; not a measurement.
{"material": "amorphous Si₅₅H₃₇N₈ at 1.890 g/cm³", "nominal_atomic_percent": {"H": 37.0, "N": 8.0, "Si": 55.0}, "how_its_cells_were_made": "Learned potentials (NEPs) cooled 6 melts of about 137 atoms (starting temperature 2400 to 2700 K) at 5.5 to 96 K/ps, at the stated density. Of several coolings of each, the amorphous one of lowest energy was annealed by the learned potential PET-MAD. The amorphous ones were 5 from NEP89 and 1 from the NEP fitted to PBEsol. VASP, in r²SCAN+rVV10 without spin, then relaxed each glass's atoms at 0 K. Springs hindered gas molecules from forming while it was hot. The density is an input. So fast a quench leaves far more dangling bonds than a real film has, and the composition may really crystallise or unmix.", "cell": "Number 6 of 6. One cell's values scatter about the glass's.", "atoms_in_the_cell": {"H": 51, "N": 11, "Si": 76}, "structure": {"method": "A learned potential's quench, last relaxed in r²SCAN+rVV10 by our DFT code.", "cubic_cell_side_angstrom": 12.715, "positions_angstrom": {"H": [[6.23, 7.41, 12.59], [2.07, 7.15, 6.58], [11.47, 5.15, 7.86], [11.0, 3.6, 8.13], [8.97, 5.21, 8.04], [10.84, 8.98, 1.03], [0.9, 4.78, 8.96], [7.18, 0.73, 9.21], [1.69, 10.96, 10.8], [5.68, 3.99, 5.99], [7.87, 3.41, 6.23], [7.45, 7.06, 8.22], [8.4, 9.98, 0.92], [5.22, 0.65, 11.9], [4.76, 11.48, 10.44], [5.56, 1.7, 6.09], [6.43, 4.93, 2.85], [8.58, 8.61, 9.3], [3.16, 4.98, 8.5], [2.52, 6.94, 4.43], [7.18, 1.97, 1.03], [4.87, 5.21, 5.26], [9.3, 10.73, 11.54], [0.66, 2.41, 9.46], [9.88, 4.21, 1.22], [5.56, 4.96, 0.69], [6.16, 2.94, 8.76], [2.22, 1.02, 12.22], [11.84, 1.2, 11.1], [10.51, 4.49, 10.14], [4.56, 8.16, 9.49], [4.27, 7.37, 6.7], [11.17, 7.81, 9.64], [2.31, 3.5, 7.73], [9.09, 0.1, 0.2], [1.16, 10.96, 8.48], [8.84, 2.32, 1.06], [8.77, 4.8, 10.73], [1.18, 11.96, 0.37], [8.45, 2.59, 8.17], [8.59, 1.38, 11.06], [4.38, 10.77, 12.35], [11.91, 10.33, 10.85], [8.77, 3.01, 11.02], [12.71, 2.26, 0.29], [7.03, 11.47, 12.0], [11.35, 11.34, 0.55], [2.23, 0.67, 8.47], [11.7, 11.39, 9.42], [4.35, 1.55, 9.06], [2.12, 11.71, 6.43]], "N": [[3.08, 2.49, 5.48], [6.99, 2.55, 3.91], [4.26, 3.65, 3.06], [10.99, 2.64, 8.45], [5.73, 4.66, 5.22], [11.92, 9.54, 11.5], [9.16, 2.13, 10.69], [0.49, 1.93, 6.8], [0.5, 9.7, 1.41], [9.68, 0.28, 8.8], [6.34, 2.49, 0.74]], "Si": [[1.77, 3.08, 6.42], [3.7, 9.98, 0.71], [6.47, 8.33, 2.71], [12.36, 1.64, 8.24], [3.91, 0.25, 3.83], [9.91, 9.3, 3.57], [11.47, 4.28, 11.26], [11.2, 12.29, 8.34], [3.68, 7.3, 10.34], [3.39, 5.03, 2.38], [0.78, 3.91, 10.17], [9.16, 6.99, 0.33], [4.16, 1.16, 5.98], [1.77, 12.07, 3.45], [6.82, 7.99, 4.98], [12.15, 7.98, 10.77], [10.46, 6.63, 5.12], [9.51, 1.97, 9.0], [7.31, 4.96, 11.01], [6.78, 4.13, 0.42], [7.23, 5.81, 5.4], [12.18, 2.1, 5.33], [11.89, 8.21, 4.08], [3.18, 2.42, 3.71], [7.59, 5.67, 7.7], [8.13, 12.34, 5.23], [1.42, 2.6, 2.21], [8.1, 12.27, 9.04], [8.58, 8.75, 1.74], [5.06, 1.31, 0.52], [0.15, 1.01, 3.35], [4.01, 5.07, 9.71], [7.94, 10.93, 10.96], [0.1, 9.38, 5.95], [2.73, 4.01, 11.43], [0.76, 8.26, 2.37], [10.59, 0.62, 3.0], [2.88, 7.99, 3.42], [3.7, 0.51, 8.2], [6.16, 4.39, 9.09], [5.12, 10.26, 2.62], [1.69, 10.98, 1.37], [2.84, 2.16, 0.26], [5.04, 8.59, 6.31], [7.27, 8.93, 9.96], [1.08, 4.78, 2.98], [5.91, 9.8, 8.11], [7.3, 7.21, 11.56], [11.4, 6.38, 12.36], [5.87, 3.79, 3.59], [5.6, 12.54, 2.36], [11.14, 10.96, 6.37], [10.07, 11.46, 4.29], [9.61, 9.58, 7.52], [4.23, 11.12, 9.09], [9.79, 1.2, 0.91], [11.8, 9.93, 0.44], [0.33, 6.25, 1.31], [7.45, 0.87, 3.36], [9.03, 8.45, 5.57], [3.63, 7.7, 12.67], [7.73, 11.01, 7.18], [1.88, 10.73, 5.32], [3.86, 9.74, 4.62], [2.35, 5.73, 0.28], [2.04, 10.32, 9.49], [9.87, 1.4, 5.09], [0.83, 7.56, 7.3], [8.4, 3.11, 4.85], [8.99, 5.17, 3.96], [0.27, 4.34, 5.15], [1.5, 8.01, 9.57], [8.68, 5.04, 1.58], [4.59, 7.03, 2.03], [11.43, 2.13, 12.21], [12.01, 5.85, 6.66]]}}, "density": {"method": "It's an input.", "g_per_cm3": 1.89}, "pressure": {"method": "The static pressure at that density, in r²SCAN+rVV10 by our DFT code.", "known_error": "It was within 1.5 GPa of VASP's in 19 films. It depends on the quench, and isn't a prediction of a deposited film's stress.", "gpa": 1.0}, "thermal_conductivity": {"method": "Calculated by the harmonic theory of Allen and Feldman, in r²SCAN+rVV10 without spin, by our plane-wave PAW DFT code. That relaxed the cell's atoms again at its volume, to 0.003 eV/Å, and found its force constants by perturbation theory, at 500 eV and the k-point (¼, ¼, ¼). They were interpolated to 4×4×4 wavevectors. The long-ranged forces of the Born charges are left out in this cell, where the filled and empty levels at that k-point, which may be a defect's, lie within 0.5 eV, and the levels there are smeared by 0.05 eV. A mode's diffusivity sums its couplings to the others by the heat flux, and we gave that sum's delta function a Gaussian's standard deviation of 1.1 meV, which is four spacings of the lower half of the modes. The modes have Bose–Einstein statistics, and the structure is frozen at every temperature. Anharmonicity, the long free paths of sound waves, any electrons' heat and a film's interfaces are left out.", "known_error": "It failed its check, and can read far too low. For 17 films of silicon nitride, silicon and carbon at room temperature, it gave a median 0.7 of the measured value, and 0.4 to 1.0 for eight in ten. It told them apart no better than one constant does. Hydrogenated silicon came out at a third of the measured value, and a bulk diamond-like carbon at under a tenth. Three carbon films read 0.8 to 1.5 at room temperature, and 0.4 to 0.9 at 100 K.", "at_300_k_w_per_m_k": 0.478, "along_x_y_and_z_at_300_k_w_per_m_k": [0.49, 0.514, 0.43], "by_temperature_w_per_m_k": {"100 K": 0.295, "150 K": 0.375, "200 K": 0.424, "250 K": 0.456, "300 K": 0.478, "400 K": 0.503, "500 K": 0.517, "600 K": 0.525}}, "run_times": ["r²SCAN+rVV10 relaxation, perturbation theory and Allen–Feldman sums in our DFT code (138 atoms): 1,999 s on 16 vCPUs (AMD EPYC)."]}